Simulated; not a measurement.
{"formula": "YNi2Zn2", "space_group": "I4/mmm", "property": "optical response and colour of a metal", "method": {"name": "r²SCAN", "program": "dft", "known_error": "In our tests on 21 metals, its reflectance near 633 nm missed the measured one by 4 percentage points in the median, but by 19 to 28 in copper, TiN and AuAl₂, and in an earlier test by 38 in VN."}, "notes": ["The spectrum is that of independent particles, without local fields or spin–orbit coupling. The free electrons' damping isn't calculated, but taken as 0.1 eV. The transitions between bands are smeared by 0.1 eV, and their lifetimes, which would smooth peaks and dips, are left out.", "A reflectance is a flat surface's at normal incidence, and the colour is that of its mirror reflection in daylight. They and ε are means over polarisations. The film is free-standing and has that mean ε, and the sunlight is AM1.5G. The sphere is far smaller than the wavelength, and a value for a range is a mean over photon energy.", "The lowest plasmon is taken as the first energy at which ε₁ rises through zero with an ε₂ under 2, or under 5 if that zero is sharp. The strongest peak of energy loss can lie far higher. Over 8 eV ε₁ often grazes zero, so the plasmon can be many eV wide, and another zero could have counted. Its energy hasn't been tested against measurement."], "structure": {"cell": {"a": 3.935, "c": 20.351}, "sites": [["Y", "4e", 0, 0, 0.1284], ["Ni", "4d", 0, 0.5, 0.25], ["Ni", "4e", 0, 0, 0.4323], ["Zn", "4c", 0, 0.5, 0], ["Zn", "4e", 0, 0, 0.3158]], "relaxed_in": "r²SCAN", "starting_structure": "a calculated one from the Alexandria database"}, "values": {"unscreened_plasma_energy_of_free_electrons_eV": 4.4, "least_unscreened_plasma_energy_over_polarisations_eV": 2.85, "polarisation_of_plasmon_and_onset": "across c", "lowest_plasmon_eV": 13.3, "interband_onset_eV": null, "reflectance_percent": {"450 nm": 53, "550 nm": 57, "633 nm": 63, "650 nm": 64}, "permittivity_at_633_nm": {"ε1": -8.5, "ε2": 15}, "interband_ε2": {"0.5 eV": 92, "0.75 eV": 63, "1 eV": 50, "1.25 eV": 27, "1.5 eV": 20, "2 eV": 14, "3 eV": 10, "5 eV": 4.3}, "plasmonic_quality_−ε1/ε2_at_633_nm": 0.57, "colour_CIELAB": {"L*": 81, "a*": 1, "b*": 5, "C*": 5}, "sunlight_absorbed_by_an_opaque_piece_percent": 33, "daylight_through_a_10_nm_film_percent": 30, "width_of_hyperbolic_range_eV": 0.0, "absorption_of_a_small_sphere_in_water_um2_per_um3": {"400 to 700 nm": 21, "700 to 1350 nm": 4.5}, "mean_interband_ε2_from_800_to_2500_nm": 47}, "ground_state": {"method": "r²SCAN", "program": "dft", "energy_above_hull_meV_per_atom": 65, "magnetic_order": "none"}, "notes_on_the_results": {"notes": ["The free electrons' plasma energy is 4.40 eV (5.0 across c and 2.8 along c). The plasmon is given for light polarised across c, where the crystal conducts best. That polarisation's ε₁ first rises through zero at 5.88 eV, but with an ε₂ of 4.0 that is too damped to count as a plasmon. With such a loss a zero counts only if its width is under a fifth of its energy, and this one's width is 5.63 eV. The lowest zero that is sharp, or has little loss, is the plasmon at 13.30 eV. By axis, the lowest plasmons are: none under 8 eV (a zero at 5.88 eV is too damped) across c and 6.30 eV (a zero at 0.28 eV is too damped) along c.", "Up to 8 eV, the mean ε₂ of the transitions between bands has local peaks of 4.9 at 5.5 eV and 5.1 at 6.8 eV. For light polarised across c, the ε₂ of the transitions between bands is already over 1 at 0.3 eV, the lowest energy that is looked at, so no onset is given. A clear window, in which it stays under 1 just above the plasmon, is looked for only where the plasmon lies under 5 eV.", "At 633 nm, depending on the polarisation, it reflects 64% across c and 61% along c, a contrast of 4 points by the unrounded values.", "Between 0.5 and 5 eV, a small sphere of it in water absorbs with its most prominent peak at 4.48 eV, where its cross-section for each volume is 107 μm² per μm³ and ε is −2.1 + 3.9i. The sphere's plasmon needs ε₁ near −3.5 and a small ε₂.", "From 5.89 eV to 6.29 eV, ε₁ is negative for one polarisation and positive for another, and that is the widest of several such stretches. But to count as hyperbolic it has to be larger in size than ε₂ in both, and no such range is 0.05 eV wide. Within that stretch it comes nearest at 6.20 eV, where ε is 0.39 + 4.3i across c and −0.83 + 3.2i along c."]}, "run_times": {"this_property": ["r²SCAN single point with independent-particle optics (10 atoms, 512 k-points, 154 bands, k·p interpolation between the k-points): 2.1 min on 4 vCPUs (AMD EPYC)."]}}